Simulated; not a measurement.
{"formula": "La3Co2In3", "space_group": "C2/m", "property": "plasma frequency and Fermi velocity", "method": {"name": "r²SCAN", "program": "The DFT code and BoltzTraP2 26.3.1", "known_error": "In our tests on 28 metals, its plasma frequencies missed the measured ones by 13% in the median and were mostly too high, most of all in the magnets Fe and FeSn, at 1.7 and 2.6 times the measured."}, "notes": ["BoltzTraP2 interpolated the bands from 295 irreducible k-points. The sums over the Fermi surface are at 300 K, without spin–orbit coupling. The plasma frequency is Drude's, unscreened. All electrons are taken to have one mean free path λ, which isn't calculated. Correlations that make electrons heavier are left out.", "The remaining notes are on the crystal's structure and ground state.", "r²SCAN puts the magnetic metals Cr, Fe and Co too low in energy beside many of their compounds, so one that has been made can seem unstable, most of all where that element is among its competing phases."], "values": {"plasma_frequency_eV": 2.61, "rms_fermi_velocity_1e5_m_per_s": 3.52, "resistivity_times_mean_free_path_1e-16_ohm_m2": 26.6, "lowest_plasma_frequency_eV": 2.0, "highest_plasma_frequency_eV": 3.05, "resistivity_times_mean_free_path_along_best_axis_1e-16_ohm_m2": 20.1, "resistivity_times_mean_free_path_along_worst_axis_1e-16_ohm_m2": 40.8}, "structure": {"cell": {"a": 16.64, "b": 4.766, "c": 4.961, "beta": 97.6}, "sites": [["La", "2a", 0, 0, 0], ["La", "4i", 0.1693, 0, 0.5674], ["Co", "4i", 0.2082, 0, 0.086], ["In", "2d", 0, 0.5, 0.5], ["In", "4i", 0.3586, 0, 0.9566]], "relaxed_in": "r²SCAN", "starting_structure": "a calculated one from the Open Quantum Materials Database"}, "ground_state": {"method": "r²SCAN", "program": "dft", "energy_above_hull_meV_per_atom": 91, "magnetic_order": "none"}, "notes_on_the_results": {"notes": ["The plasma frequency is 3.05 eV at 29° from c, 2.67 at 19° from [101] and 2.00 along b, with a root mean square of 2.61. On their own k-mesh, these sums have 0.51 states per eV and atom at the Fermi level.", "The resistivity times λ is 20.1 × 10⁻¹⁶ Ω m² at 22° from c, 25.9 at 12° from [101] and 40.8 along b, with a harmonic mean of 26.6."]}, "run_times": {"this_property": ["r²SCAN single point with band energies, 3 runs (8 atoms, 240 k-points): from 14 s (bands at 116 k-points) to 18 s (bands at 295 k-points) on 16 vCPUs (AMD EPYC), summing to 49 s.", "BoltzTraP2, band interpolation and Boltzmann transport, 2 runs (8 atoms, 7 bands): 2 s (295 irreducible k-points) and 3 s (116 irreducible k-points) on 4 vCPUs (AMD EPYC).", "Together these used 13 vCPU-minutes."]}}